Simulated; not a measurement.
{"formula": "NaAlSi2O6", "space_group": "C2/c", "property": "band gap", "method": {"name": "HSE06, without phonons or spin–orbit coupling, but for the values that name the coupling", "program": "dft"}, "caution": "The crystal's structure or ground state is in some doubt; see the notes after the results.", "values": {"band_gap_eV": 7.43, "gap_type": "direct", "valence_top_at": "Γ", "conduction_bottom_at": "Γ", "least_direct_gap_eV": 7.43, "band_gap_with_spin_orbit_eV": 7.43}, "structure": {"cell": {"a": 9.431, "b": 8.562, "c": 5.228, "beta": 107.63}, "sites": [["Na", "4e", 0, 0.1995, 0.25], ["Al", "4e", 0, 0.5936, 0.25], ["Si", "8f", 0.2093, 0.0936, 0.7716], ["O", "8f", 0.1092, 0.4237, 0.1284], ["O", "8f", 0.1385, 0.2635, 0.7055], ["O", "8f", 0.1463, 0.0075, 0.9935]], "relaxed_in": "r²SCAN", "starting_structure": "a measured one from the Crystallography Open Database"}, "ground_state": {"method": "r²SCAN", "program": "dft", "energy_above_hull_meV_per_atom": 0, "band_gap_eV": 6.35, "magnetic_order": "none"}, "notes_on_the_results": {"notes": ["Spin–orbit coupling doesn't change the gap in r²SCAN on this structure, and so is taken not to change HSE06's.", "The remaining notes are on the crystal's structure and ground state.", "Learned potentials relaxed some other structures of this formula and put them higher, and DFT didn't calculate them, so one may still be lower."], "on_the_method": {"known_error": "In our tests on 19 crystals other than halides to which it gave over 6 eV, HSE06 missed the measured gap, mostly an edge of absorption, by 0.65 eV on average, and was usually too narrow."}}, "run_times": {"this_property": ["HSE06 single point with band energies (20 atoms, 30 k-points, bands at 5 k-points): 17 s on 16 vCPUs (AMD EPYC).", "r²SCAN+SOC single point with band energies (20 atoms, 48 k-points, with a search for the band edges over many further k-points): 10 s on 16 vCPUs (AMD EPYC).", "Together these used 7.2 vCPU-minutes.", "Of these, the runs added for a study of the band edges with spin–orbit coupling (methods run: r²SCAN+SOC) used 2.7 vCPU-minutes.", "A calculation may also rest on runs that weren't added for it."]}}